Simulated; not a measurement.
{"formula": "C5H8N4O2", "space_group": "Pca2_1", "property": "relaxed structure and formation energy", "method": {"name": "r²SCAN+rVV10", "program": "dft", "known_error": "On molecular and organic crystals with hydrogen in our tests, none with a Hubbard U, it put 14 formation energies 0.1 eV per atom below their measured enthalpies, and made volumes 5% too small, on average. Its competing phases and elements may have used any of our builds. Put on one zero, their energies agreed within 0.13 meV per atom in nine of ten, but about one magnetic run in fifty ended in another state."}, "notes": ["The hull is built from a list of measured and predicted phases of these elements, in the same method. Most of those were relaxed by a learned potential and then loosely by DFT, which in a few left the potential's cell as it was.", "The formation energy leaves out zero-point energy, which matters with so much hydrogen, and in our tests those of compounds rich in N–H bonds lay 0.06 to 0.19 eV per atom below their measured enthalpies.", "The cohesive energy is relative to free atoms, and not to free molecules.", "An organic compound can lie far above the hull and still keep, since its bonds change only over high barriers.", "The groups are judged by their atoms' distances, and leave out bonds to metals.", "A label such as C1 counts that element's sites, in the structure's order.", "The formation energy is relative to graphite, H₂ molecules, O₂ molecules and N₂ molecules.", "Our list of phases has no other structure of this formula, so none was compared.", "In a crystal of molecules, the gap in r²SCAN+rVV10 was typically 35 to 45% narrower than by G₀W₀ in our tests."], "structure": {"cell": {"a": 9.671, "b": 10.93, "c": 6.395}, "sites": [["C", "4a", 0.0302, 0.1784, 0], ["C", "4a", 0.0639, 0.0468, 0], ["C", "4a", 0.122, 0.584, 0.1825], ["C", "4a", 0.1245, 0.2556, 0.1332], ["C", "4a", 0.1604, 0.4576, 0.2549], ["H", "4a", 0.0128, 0.6023, 0.2109], ["H", "4a", 0.0382, 0.2129, 0.8399], ["H", "4a", 0.0771, 0.8086, 0.5484], ["H", "4a", 0.1341, 0.4421, 0.4188], ["H", "4a", 0.1419, 0.5957, 0.0158], ["H", "4a", 0.182, 0.6527, 0.2668], ["H", "4a", 0.211, 0.0336, 0.4943], ["H", "4a", 0.2299, 0.4376, 0.7342], ["O", "4a", 0.0808, 0.3716, 0.1312], ["O", "4a", 0.2259, 0.2201, 0.2254], ["N", "4a", 0.0278, 0.0434, 0.4977], ["N", "4a", 0.0448, 0.8512, 0.9886], ["N", "4a", 0.1757, 0.8742, 0.9859], ["N", "4a", 0.1894, 0.9962, 0.9925]], "relaxed_in": "r²SCAN+rVV10", "before_relaxation": {"source": "a measured one from the Crystallography Open Database", "space_group": "Pca2_1", "cell": {"a": 9.784, "b": 11.043, "c": 6.598}, "sites": [["C", "4a", 0.0323, 0.1778, 0], ["C", "4a", 0.0659, 0.0466, 0.0007], ["C", "4a", 0.1223, 0.5793, 0.1881], ["C", "4a", 0.1254, 0.2535, 0.1319], ["C", "4a", 0.1624, 0.453, 0.2519], ["H", "4a", 0.0243, 0.5912, 0.2115], ["H", "4a", 0.0375, 0.2082, 0.859], ["H", "4a", 0.063, 0.8117, 0.547], ["H", "4a", 0.1416, 0.4404, 0.3972], ["H", "4a", 0.1425, 0.5903, 0.0437], ["H", "4a", 0.1742, 0.6386, 0.2675], ["H", "4a", 0.226, 0.0268, 0.4955], ["H", "4a", 0.2385, 0.4403, 0.7307], ["O", "4a", 0.0838, 0.3692, 0.1276], ["O", "4a", 0.2232, 0.2172, 0.2247], ["N", "4a", 0.0256, 0.0422, 0.4993], ["N", "4a", 0.0472, 0.8521, 0.9901], ["N", "4a", 0.1771, 0.8749, 0.9868], ["N", "4a", 0.1903, 0.9967, 0.9929]]}}, "values": {"formation_energy_eV_per_atom": -0.225, "energy_above_hull_meV_per_atom": 258, "cohesive_energy_eV_per_atom": 4.55, "band_gap_eV": 5.21, "gap_is_direct": true, "least_direct_gap_eV": 5.21, "density_g_per_cm3": 1.53, "volume_Å3_per_atom": 8.89, "magnetic_order": "none", "covalent_groups_of_non_metals_per_formula_unit": {"C5H8N4O2": 1}, "dimensions_of_bonding": 0, "is_polar": true, "nearest_neighbours_Å": {"H–N": 1.05, "C–H": 1.09, "C–O": 1.21, "N–N": 1.29, "C–N": 1.33}, "neighbours": {"C1": "2 H at 1.09 Å (107° apart) and 2 C at 1.48 and 1.51 Å (C–C–C 114°)", "C2": "2 N at 1.33 Å (107° apart) and 1 C at 1.48 Å", "C3": "3 H at 1.09 Å and 1 C at 1.50 Å", "C4": "2 O at 1.21 and 1.34 Å (125° apart) and 1 C at 1.51 Å", "C5": "2 H at 1.09 Å (108° apart), 1 O at 1.45 Å and 1 C at 1.50 Å (O–C–C 107°)", "H1, H2, H3, H4, H5, H6 and H8": "1 C at 1.09 Å", "H7": "1 N at 1.05 Å, facing 1 N at 1.77 Å (N–H···N 160°)", "O1": "2 C at 1.34 and 1.45 Å (116° apart)", "O2": "1 C at 1.21 Å", "N1": "1 C at 1.33 Å and 1 N at 1.35 Å (C–N–N 107°)", "N2 and N3": "2 N at 1.29 to 1.35 Å (107 to 110° apart)", "N4": "1 H at 1.05 Å, 1 C at 1.33 Å and 1 N at 1.34 Å (C–N–N 109°)"}, "lowest_mixture_of_other_formulas": [{"formula": "NH4CH2O2N", "space_group": "Ibam", "share_of_atoms": 0.579, "formation_energy_eV_per_atom": -0.731, "structure_is_from": "the Materials Project"}, {"formula": "C3H6N6", "space_group": "P2_1/c", "share_of_atoms": 0.263, "formation_energy_eV_per_atom": -0.23}, {"formula": "C", "share_of_atoms": 0.158}], "energy_above_that_mixture_meV_per_atom": 258}, "measured": ["Measured at 100 K: a = 9.784 Å, b = 11.043 Å and c = 6.598 Å (Inorganic Chemistry, 2013; COD 4335269). The relaxed volume is 5.2% smaller. In the measured cell, the relaxed fractional coordinates put every atom but H within 0.07 Å of its measured place, and every H within 0.20 Å. A measured place of H is often rough, above all where it was found with X-rays, which hardly see H and put it too near the atom that it is bonded to.", "Measured: volume 9.38 Å³/atom (100 K, diffraction)."], "notes_on_the_results": {"notes": ["DFT reaches this structure both by itself and after a learned potential has taken the relaxation's first steps. No distortion of lower symmetry was looked for, except any that an order of spins or orbitals brings, so the crystal may be unstable against one.", "Its volume ends 5% smaller than in the measured structure from which it began. The calculation leaves out thermal and zero-point expansion.", "The strongest bonds, judged by their lengths, form separate C₅H₈O₂N₄ groups, and the shortest contact between those is H–N at 1.77 Å. Between atoms other than H it is N–N at 2.78 Å.", "No moments survive from a start with parallel spins.", "The band gap is direct, at the zone-boundary point k = (0, 0.5, 0). The valence bands are as high at Γ, to within 0.01 eV. Here k is in the reciprocal axes of the conventional cell."]}, "run_times": {"relaxation_and_ground_state": ["The learned potential PET-MAD, first guess at the structure, which DFT may not use (76 atoms): 38 s on 4 vCPUs (AMD EPYC).", "r²SCAN+rVV10 single point, 2 runs (76 atoms, 12 k-points, spin-polarised): 19 to 21 s each on 16 vCPUs (AMD EPYC).", "r²SCAN+rVV10 relaxation, 4 runs (76 atoms): from 18 s (12 k-points, 6 steps) to 25 s (60 k-points, 2 steps) on 16 vCPUs, summing to 87 s.", "r²SCAN+rVV10 single point with band energies, 2 runs (76 atoms, 16 k-points): 28 s (bands at 25 k-points) and 38 s (bands at 54 k-points) on 16 vCPUs (AMD EPYC).", "Together these used 54 vCPU-minutes."]}}